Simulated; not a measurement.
{"fragment": "CCHCHCHC", "formula": "C5H3", "covered_by": "O*, 10 in the cell, or 9.8 a nm²", "face": "Ru(0001)", "about": "Part of a network of reactions for the thermal atomic layer deposition of Ru on itself. The slab was cut from the crystal at rev-vdW-DF2's lattice (a = 2.711, c = 4.276 Å), and is 6.4 Å thick, with its lowest 50% of atoms held. In rev-vdW-DF2's tests of this slab with Cl, CO and an adatom, a finer k-mesh than the energies' moved an energy of adsorption by up to 0.01 eV (0.5%), a wider cell (where the site was the same) by 0.01 eV (0.6%), and more held layers by 0.07 eV (3.3%), where the percentages are of those energies' mean size.", "method": "Plane-wave PAW DFT in our DFT code. rev-vdW-DF2 made the structures and vibrations, from starts that learned potentials proposed, and r²SCAN+rVV10, optB88-vdW and RPBE are single points on those structures. optB88-vdW is close kin to rev-vdW-DF2, so their agreement shows little. RPBE has no dispersion, so it binds large fragments too weakly, to the slab and to each other. A star marks what is adsorbed. Energies are electronic, with no zero-point energy unless they say so. PET-MAD ran with D3 dispersion. The slab is Ru64, with its lowest 32 atoms held, in a cell of 1.02 nm² by 25 Å, with a dipole correction. Its k-mesh is 2×2 shifted for structures and 3×3 shifted for energies, which are extrapolated from a Gaussian smearing of 0.2 eV. Each energy had a search for lower electronic states. rev-vdW-DF2's also tested for a magnet, and the other methods have spin only where it found one. In a bond or a structure the slab's atoms are marked (s) and the layer's (l), and z is from the slab's highest atom under the layer alone. Atoms count as bonded within 1.22 times the sum of their covalent radii plus 0.1 Å, and hollows of different stacking aren't told apart. Wavenumbers are with the slab held still, so by the reduced mass the stretch of a bond to one of its atoms is too low, by up to about half where that atom is much the lighter. The layer is held still too, so the stretch of a heavy atom's bond to one of its light atoms can be several times too low. The layer's copies are spectators, and whatever the equation names is added to them. Every structure has that same count, which stay whole on the slab but are arranged anew, and its energy is taken against the layer alone, as its own search arranged it, which needn't be the lowest way. What is added can squeeze the spectators into the rest of a small cell, which can cost more than on a wide face at this coverage. Only a metal atom that is added, bare or in a complex, may bond to spectators, and not if one of its ligands is their like. Any other bond to one counts as another species, and so as another step. Whether such a layer would form, or last at a process's temperature, isn't tested here.", "the_layer_alone_in_rev-vdW-DF2": {"copies_by_their_bonds": {"O to 3 Ru": 10}}, "known_errors": ["Against 9 binding energies of H, O and small molecules on Ru, Rh and Ir, derived from measurements, the mean absolute error was 0.33 eV (29% of the mean size) in rev-vdW-DF2, 0.49 (43%) in r²SCAN+rVV10, 0.33 (29%) in optB88-vdW and 0.29 (25%) in RPBE. In rev-vdW-DF2, all of them were too strong. RPBE's error is mostly that of NH₃ and two alkanes, which it binds too weakly or not at all. In rev-vdW-DF2, 7 differences between them of over 0.2 eV (0.61 on average) were 25% off, and 100% had the right sign. So rev-vdW-DF2 missed our pass mark (0.2 eV and 25%, with differences under 50% off and 85% right in sign). Trends between faces are barely tested. No measured case had a halogen, a precursor or a large ligand, or was on Mo or a compound.", "That check is of clean faces. Among spectators only two values were checked, water's binding among O on Ru and CO's barrier to burning among O on Rh (with 0.44 of a layer, against the measured 0.5), and the mean absolute error was 0.18 eV (20% of the mean size) in rev-vdW-DF2, 0.33 (37%) in r²SCAN+rVV10, 0.18 (21%) in optB88-vdW and 0.27 (30%) in RPBE. These are too few for a pass.", "A lower arrangement may exist. A fragment that is no step's reactant has seldom had such a start.", "Of 161 random states and tops on covered faces, a search twice as long from another seed found one lower by over 0.1 eV for 29 (18%), by 1.12 eV at most, and only a higher one for 25. It found one for 1 of the 2 that had none.", "In 14 random cases with no spin in the narrower cells, VASP's r²SCAN+rVV10 gave the saddles' heights over their two ends within 0.008 eV of this program's on average (1.0% of their mean size), and 0.04 eV at worst."], "search": "The learned potential PET-MAD relaxed 56 starts, and then 32 changes to the lowest. Some were set aside, as it broke up (6 starts); it bonded to a spectator (4 starts). Another learned potential relaxed the lowest again. DFT relaxed 3 of the proposed structures.", "reaction": "5 CH4(g) → CCHCHCHC* + 8.5 H2(g)", "its_energy_eV": {"covered": {"rev-vdW-DF2": 5.48, "r²SCAN+rVV10": 6.1, "optB88-vdW": 5.54, "RPBE": 7.26, "range": "1.78 eV, 29% of their mean size (0.62 eV without RPBE)", "signs": "agree"}, "clean": {"rev-vdW-DF2": 3.79, "r²SCAN+rVV10": 4.27, "optB88-vdW": 3.95, "RPBE": 5.6}}, "rise_from_the_clean_face_eV": {"rev-vdW-DF2": 1.68, "r²SCAN+rVV10": 1.83, "optB88-vdW": 1.59, "RPBE": 1.66, "range": "0.24 eV, 14% of their mean size (0.24 eV without RPBE)", "signs": "agree"}, "in_rev-vdW-DF2": {"bonded": "C to 3 Ru (×2)", "bonded_on_the_clean_face": "C to 3 Ru (×2); C to 1 Ru (×2)", "bonds_to_the_slab_Å": {"C1–Ru(s)": [1.98, 2.08, 2.08], "C8–Ru(s)": [2.0, 2.08, 2.08]}, "own_bonds_Å": {"C1–C2": 1.4, "C2–H3": 1.1, "C2–C4": 1.4, "C4–H5": 1.09, "C4–C6": 1.41, "C6–H7": 1.1, "C6–C8": 1.39}, "bader_charge_e": -0.54, "bader_charges_e": {"C1": -0.41, "C2": 0.03, "H3": 0.08, "C4": 0.02, "H5": 0.05, "C6": 0.03, "H7": 0.08, "C8": -0.43}, "work_function_eV": {"the_layer_alone": 6.38, "with_it": 5.37}, "wavenumbers_cm-1": "100 161 188 318 369 418 463 516 546 583 707 818 833 945 1009 1150 1178 1222 1313 1432 1465 3044 3047 3088", "to_the_nearest_spectators_Å": ["C1–O(l) 2.78", "C1–O(l) 2.78", "C1–O(l) 2.94"], "structure_Å": "C1 0.00 0.00 1.28; C2 -0.01 0.10 2.68; H3 -0.02 -0.83 3.26; C4 0.00 1.32 3.36; H5 -0.01 1.29 4.45; C6 0.00 2.58 2.74; H7 0.01 3.48 3.38; C8 0.00 2.75 1.36; Ru(s) 1.35 -0.98 0.04; Ru(s) 0.00 1.41 -0.11; Ru(s) -1.35 -0.97 0.04; Ru(s) -1.28 3.64 -0.01; Ru(s) 1.28 3.64 -0.01; O(l) -2.78 -0.19 1.23; O(l) 2.77 -0.19 1.23; O(l) 1.33 -2.63 1.22"}, "run_times": ["a search for a fragment's layers with the learned potential PET-MAD (82 atoms): 707 s on 16 vCPUs (AMD EPYC).", "anneals by molecular dynamics, and relaxations with a learned potential, and not DFT (74 atoms): 107 s on one shared H100.", "relaxations with a learned potential, and not DFT, 2 runs (74 to 82 atoms): 1 to 2 s each on one shared H100.", "rev-vdW-DF2 relaxation of a slab in our DFT code, 7 runs (74 to 82 atoms): 36 to 185 s each on 16 vCPUs (AMD EPYC, Intel Xeon).", "rev-vdW-DF2 single point on a slab in our DFT code, with a search for lower electronic states, 4 runs (74 to 82 atoms): 19 to 283 s each on 16 vCPUs (AMD EPYC).", "a search for a fragment's poses with the learned potential PET-MAD (72 atoms): 224 s on 16 vCPUs (AMD EPYC).", "a search for a fragment's poses among spectators with the learned potential PET-MAD (82 atoms): 221 s on 16 vCPUs (AMD EPYC).", "r²SCAN+rVV10 single point on a slab in our DFT code, with a search for lower electronic states, 2 runs (74 to 82 atoms): 116 to 826 s each on 16 vCPUs (AMD EPYC, Intel Xeon).", "optB88-vdW single point on a slab in our DFT code, with a search for lower electronic states, 2 runs (74 to 82 atoms): 38 to 97 s each on 16 vCPUs (AMD EPYC, Intel Xeon).", "RPBE single point on a slab in our DFT code, with a search for lower electronic states, 2 runs (74 to 82 atoms): 33 to 46 s each on 16 vCPUs (AMD EPYC).", "rev-vdW-DF2 force constants of an adsorbate by finite differences in our DFT code, 2 runs (82 atoms): 544 to 590 s each on 16 vCPUs (AMD EPYC, Intel Xeon)."]}